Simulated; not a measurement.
{"formula": "Na2CrU2Se6", "space_group": "C2/m", "property": "band gap", "method": {"name": "HSE06, without phonons or spin–orbit coupling", "program": "dft", "known_error": "We have no test on such magnets, and in our tests on four magnetic dioxides of actinides HSE06 missed the measured gap by 0.3 eV on average."}, "notes": ["The least direct gap is taken within one spin.", "HSE06's band edges were sought on its k-mesh, at points where the ground state's bands lie at or near their edges, and where its own levels pointed to a narrower gap. So a place that symmetry doesn't fix is usually taken from those bands, and is only rough.", "HSE06 can open a false gap in a magnetic chalcogenide, pnictide or intermetallic compound of V, Cr, Fe, Co or Ni that is really a metal, or make a real gap far too wide: in one of our tests three times the measured one.", "HSE06 with spin–orbit coupling isn't set up here for magnets.", "Spin–orbit coupling, which is left out, splits a partly filled f shell, and may change this gap markedly.", "Coordinates of k are in the reciprocal axes of the conventional cell.", "The remaining notes are on the crystal's structure and ground state.", "A partly filled 5f shell has several states in r²SCAN, and a calculation can end in one that is up to 0.1 eV per atom above the lowest, with another gap and another ranking of the magnetic orders.", "The ground state's moments on uranium are the spins alone, without the orbital moments that spin–orbit coupling brings. The real moments on uranium, and their order, may be quite different, or they may vanish.", "r²SCAN puts the filled 5f levels of uranium too high and the empty ones too low, which can close a gap, and then makes its magnetic order unreliable.", "Without a U, r²SCAN+rVV10 can turn an insulating sulfide or selenide with moments into a metal, as r²SCAN did GaV₄S₈ in our tests, though most such metals had no gap in HSE06 either.", "r²SCAN+rVV10 can give a metal moments that are too large, or that the real one lacks, and can choose the wrong order."], "caution": "Some of these results are doubtful; see the notes after them.", "structure": {"cell": {"a": 6.986, "b": 12.021, "c": 7.25, "beta": 108.48}, "sites": [["Na", "4g", 0, 0.1677, 0], ["Cr", "2c", 0, 0, 0.5], ["U", "4h", 0, 0.3313, 0.5], ["Se", "4i", 0.2342, 0, 0.2826], ["Se", "8j", 0.2404, 0.16, 0.7294]], "relaxed_in": "r²SCAN+rVV10", "starting_structure": "a calculated one from the Alexandria database"}, "values": {"band_gap_eV": 0.94, "gap_type": "indirect", "valence_top_at": "zone-boundary point k = (0, 1, 0)", "conduction_bottom_at": "Γ", "least_direct_gap_eV": 1.16, "least_direct_gap_at": "near k = (0.29, 0, −0.38)", "band_gap_with_spin_orbit_eV": null}, "ground_state": {"method": "r²SCAN+rVV10", "program": "dft", "energy_above_hull_meV_per_atom": 69, "band_gap_eV": 0.0, "band_gap_with_spin_orbit_eV": 0.0, "magnetic_order": "ferromagnetic", "kind_of_order_is_decided_in_this_method": false}, "notes_on_the_results": {"notes": ["Both edges belong to the majority spin.", "HSE06's state is the lower of two that were found with the d or f orbitals filled differently, by 4 meV per atom.", "The structure was relaxed as a metal's, since r²SCAN+rVV10 leaves it no gap.", "The remaining notes are on the crystal's structure and ground state.", "The magnetic order is undecided, since the lowest states are too close to rank with confidence.", "Relaxing the crystal in its magnetic order failed or led to another order, so its structure is not its own minimum.", "A distortion to a lower symmetry shifts atoms by up to 0.02 Å, which is averaged out in the structure that is given.", "Spin–orbit coupling takes the ground state's density of states at the Fermi level from 0.42 to 0.51 per eV per atom."]}, "run_times": {"this_property": ["HSE06 single point with band energies (11 atoms, 63 k-points, bands at 13 k-points, spin-polarised): 36 min on 16 vCPUs (AMD EPYC).", "HSE06 single point with band energies (11 atoms, 63 k-points, bands at 13 k-points, spin-polarised): 14 min on 32 vCPUs (AMD EPYC).", "PBEsol+U single point, 2 runs (11 atoms, 12 k-points, spin-polarised): 6 to 86 s each on 4 vCPUs (AMD EPYC).", "PBEsol+U search for the lowest filling of the orbitals (11 atoms, 12 k-points, spin-polarised, light settings): 2.1 min on 4 vCPUs (AMD EPYC).", "Together these used 18 vCPU-hours."]}}